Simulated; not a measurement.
{"formula": "Mg2NiO3", "space_group": "C2/m", "property": "infrared spectrum", "method": {"name": "r²SCAN+U (U = 2.4 eV on Ni), from the harmonic vibrations at Γ and the Born charges, with those charges from Berry phases, and with the electronic permittivity in HSE06", "program": "dft", "known_error": "In our tests of r²SCAN on 200 measured infrared and Raman lines of 41 crystals, half of the frequencies were within 1.6% and nine in ten within 7%, soft ones worst, but no intensity was compared with a measurement; none of those tests was on a magnet."}, "notes": ["By symmetry, the optical modes are 7Ag + 8Bg, seen in Raman spectra alone; and 7Au + 11Bu, seen in infrared spectra alone.", "Only a few kinds of bond are examined in naming a mode's motion, so it may also stretch others.", "The lines are at their harmonic, transverse frequencies. Stability away from Γ wasn't calculated. Intensities are areas, averaged over directions and for a mole of the formula as it's written. A relative one has the largest as 100, and is null where symmetry forbids the line. Brackets give the direction of the field that is absorbed. Only the main shares of the kinetic energy are given.", "The remaining notes are on the crystal's structure and ground state.", "In our tests on oxides of divalent Mn or Ni, the gap in r²SCAN with a U was mostly too narrow, by up to 1.8 eV.", "r²SCAN+U can choose the wrong magnetic order, or give one to a crystal that really has none."], "caution": "Some of these results are doubtful; see the notes after them.", "structure": {"cell": {"a": 5.144, "b": 8.91, "c": 5.127, "beta": 109.53}, "sites": [["Mg", "2a", 0, 0, 0], ["Mg", "2d", 0, 0.5, 0.5], ["Mg", "4g", 0, 0.3317, 0], ["Ni", "4h", 0, 0.1664, 0.5], ["O", "4i", 0.2524, 0, 0.7525], ["O", "8j", 0.25, 0.3341, 0.7524]], "relaxed_in": "r²SCAN+U (U = 2.4 eV on Ni)", "starting_structure": "a calculated one from the Alexandria database"}, "values": {"infrared_active_lines": 18, "strongest_line_cm-1": 405, "its_intensity_km_per_mol": 911, "total_intensity_km_per_mol": 3489, "highest_polar_longitudinal_frequency_cm-1": 688, "lines": [{"frequency_cm-1": 216, "symmetry": "Bg", "relative_intensity": null, "raman_active": true, "kinetic_energy": "Ni 96%"}, {"frequency_cm-1": 239, "symmetry": "Bg", "relative_intensity": null, "raman_active": true, "kinetic_energy": "Ni 86%"}, {"frequency_cm-1": 242, "symmetry": "Bu (⊥ b)", "relative_intensity": 0, "raman_active": false, "kinetic_energy": "Ni 50%, Mg 45%"}, {"frequency_cm-1": 242, "symmetry": "Au (∥ b)", "relative_intensity": 0, "raman_active": false, "kinetic_energy": "Ni 49%, Mg 46%"}, {"frequency_cm-1": 249, "symmetry": "Ag", "relative_intensity": null, "raman_active": true, "kinetic_energy": "Ni 95%"}, {"frequency_cm-1": 267, "symmetry": "Bu (⊥ b)", "relative_intensity": 0, "raman_active": false, "kinetic_energy": "Mg 55%, Ni 37%"}, {"frequency_cm-1": 281, "symmetry": "Bu (⊥ b)", "relative_intensity": 0, "raman_active": false, "kinetic_energy": "Mg 89%"}, {"frequency_cm-1": 317, "symmetry": "Bg", "relative_intensity": null, "raman_active": true, "kinetic_energy": "Mg 82%"}, {"frequency_cm-1": 325, "symmetry": "Au (∥ b)", "relative_intensity": 0, "raman_active": false, "kinetic_energy": "Mg 87%"}, {"frequency_cm-1": 348, "symmetry": "Bu (⊥ b)", "relative_intensity": 0, "raman_active": false, "kinetic_energy": "Mg 86%"}, {"frequency_cm-1": 367, "symmetry": "Ag", "relative_intensity": null, "raman_active": true, "kinetic_energy": "O 97%"}, {"frequency_cm-1": 367, "symmetry": "Bg", "relative_intensity": null, "raman_active": true, "kinetic_energy": "O 98%"}, {"frequency_cm-1": 390, "symmetry": "Bu (⊥ b)", "relative_intensity": 71, "raman_active": false, "kinetic_energy": "O 81%"}, {"frequency_cm-1": 396, "symmetry": "Ag", "relative_intensity": null, "raman_active": true, "kinetic_energy": "Mg 92%"}, {"frequency_cm-1": 397, "symmetry": "Bg", "relative_intensity": null, "raman_active": true, "kinetic_energy": "O 97%", "motion": "stretches Mg–O and Ni–O"}, {"frequency_cm-1": 400, "symmetry": "Bu (⊥ b)", "relative_intensity": 38, "raman_active": false, "kinetic_energy": "O 48%, Mg 47%", "motion": "stretches Mg–O"}, {"frequency_cm-1": 401, "symmetry": "Bg", "relative_intensity": null, "raman_active": true, "kinetic_energy": "Mg 91%"}, {"frequency_cm-1": 401, "symmetry": "Au (∥ b)", "relative_intensity": 90, "raman_active": false, "kinetic_energy": "O 57%, Mg 37%", "motion": "stretches Mg–O and Ni–O"}, {"frequency_cm-1": 405, "symmetry": "Bu (⊥ b)", "relative_intensity": 100, "raman_active": false, "kinetic_energy": "O 53%, Mg 42%", "motion": "stretches Mg–O"}, {"frequency_cm-1": 409, "symmetry": "Au (∥ b)", "relative_intensity": 16, "raman_active": false, "kinetic_energy": "Mg 80%, O 20%", "motion": "stretches Mg–O"}, {"frequency_cm-1": 413, "symmetry": "Ag", "relative_intensity": null, "raman_active": true, "kinetic_energy": "O 97%", "motion": "stretches Mg–O"}, {"frequency_cm-1": 422, "symmetry": "Bu (⊥ b)", "relative_intensity": 40, "raman_active": false, "kinetic_energy": "Mg 59%, O 40%", "motion": "stretches Mg–O"}, {"frequency_cm-1": 425, "symmetry": "Au (∥ b)", "relative_intensity": 20, "raman_active": false, "kinetic_energy": "O 82%, Mg 18%", "motion": "stretches Mg–O"}, {"frequency_cm-1": 462, "symmetry": "Bg", "relative_intensity": null, "raman_active": true, "kinetic_energy": "O 95%", "motion": "stretches Mg–O"}, {"frequency_cm-1": 469, "symmetry": "Bu (⊥ b)", "relative_intensity": 0, "raman_active": false, "kinetic_energy": "O 74%, Mg 25%", "motion": "stretches Mg–O"}, {"frequency_cm-1": 484, "symmetry": "Bu (⊥ b)", "relative_intensity": 4, "raman_active": false, "kinetic_energy": "Mg 60%, O 35%", "motion": "stretches Mg–O"}, {"frequency_cm-1": 488, "symmetry": "Bg", "relative_intensity": null, "raman_active": true, "kinetic_energy": "O 97%", "motion": "stretches Ni–O and Mg–O"}, {"frequency_cm-1": 499, "symmetry": "Bu (⊥ b)", "relative_intensity": 1, "raman_active": false, "kinetic_energy": "O 83%, Mg 15%", "motion": "stretches Mg–O"}, {"frequency_cm-1": 506, "symmetry": "Ag", "relative_intensity": null, "raman_active": true, "kinetic_energy": "O 100%"}, {"frequency_cm-1": 512, "symmetry": "Au (∥ b)", "relative_intensity": 0, "raman_active": false, "kinetic_energy": "O 99%", "motion": "stretches Mg–O"}, {"frequency_cm-1": 528, "symmetry": "Ag", "relative_intensity": null, "raman_active": true, "kinetic_energy": "O 99%", "motion": "stretches Mg–O"}, {"frequency_cm-1": 537, "symmetry": "Au (∥ b)", "relative_intensity": 0, "raman_active": false, "kinetic_energy": "O 99%"}, {"frequency_cm-1": 575, "symmetry": "Ag", "relative_intensity": null, "raman_active": true, "kinetic_energy": "O 100%"}]}, "ground_state": {"method": "r²SCAN+U", "program": "dft", "energy_above_hull_meV_per_atom": 7, "magnetic_order": "antiferromagnetic"}, "notes_on_the_results": {"notes": ["The field's k-mesh was a little too coarse. So HSE06's response is corrected by half of the change that PBEsol+U shows from that mesh to a converged one, since HSE06's electronic permittivity changed by about that share in our tests. Uncorrected, the mean electronic permittivity is 3.48. In our tests HSE06's electronic permittivity was 5% below the measured one in MnO, and 7 to 25% below PBEsol+U's in four oxides.", "The second strongest line, at 401 cm⁻¹, is 90% as strong as the strongest, so a small error could make them change places.", "The Born charges, as means over directions and each element's atoms, are 2.09 for Mg, 1.87 for Ni and −2.02 for O."]}, "run_times": {"this_property": ["r²SCAN+U finite-difference Γ-point phonons with their ground state (24 atoms, 45 k-points, spin-polarised): 24 min on 16 vCPUs (AMD EPYC).", "r²SCAN+U single point with Berry-phase polarisation, 23 runs (24 atoms, 75 k-points, spin-polarised): 73 s to 3.5 min each on 16 vCPUs (AMD EPYC), summing to 43 min.", "HSE06 single point (24 atoms, 12 k-points, spin-polarised): 22 s on 16 vCPUs (AMD EPYC).", "HSE06 DFPT permittivity and Born charges with their ground state (24 atoms, 12 k-points, spin-polarised): 29 min on 16 vCPUs (AMD EPYC).", "PBEsol+U single point (24 atoms, 45 k-points, spin-polarised): 21 s on 4 vCPUs (AMD EPYC).", "PBEsol+U single point (24 atoms, 196 k-points, spin-polarised): 15 s on 16 vCPUs (AMD EPYC).", "PBEsol+U single point with band energies, 3 runs (24 atoms, 196 k-points, spin-polarised): from 19 s (bands at 66 k-points) to 28 s (bands at 79 k-points) on 16 vCPUs (AMD EPYC), summing to 69 s.", "PBEsol+U DFPT permittivity and Born charges with their ground state, 2 runs (24 atoms, spin-polarised): 73 s (12 k-points) and 5.6 min (45 k-points, 288-point k-mesh for the field's response in a reduced basis) on 16 vCPUs (AMD EPYC).", "Together these used 28 vCPU-hours."]}}